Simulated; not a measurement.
{"formula": "BaAuGa2Sn", "space_group": "Imm2", "property": "optical response and colour of a metal", "method": {"name": "r²SCAN", "program": "dft", "known_error": "In our tests on 21 metals, its reflectance near 633 nm missed the measured one by 4 percentage points in the median, but by 19 to 28 in copper, TiN and AuAl₂, and in an earlier test by 38 in VN."}, "notes": ["The spectrum is that of independent particles, without local fields or spin–orbit coupling. The free electrons' damping isn't calculated, but taken as 0.1 eV. The transitions between bands are smeared by 0.1 eV, and their lifetimes, which would smooth peaks and dips, are left out.", "A reflectance is a flat surface's at normal incidence, and the colour is that of its mirror reflection in daylight. They and ε are means over polarisations. The film is free-standing and has that mean ε, and the sunlight is AM1.5G. The sphere is far smaller than the wavelength, and a value for a range is a mean over photon energy. The dip is the lowest clear local minimum from 390 to 750 nm, and its place is only rough.", "r²SCAN puts the filled d bands of Au too high, so any transitions from them begin too low, in a true metal by some tenths of an eV.", "The lowest plasmon is taken as the first energy at which ε₁ rises through zero with an ε₂ under 2, or under 5 if that zero is sharp. The strongest peak of energy loss can lie far higher. Over 8 eV ε₁ often grazes zero, so the plasmon can be many eV wide, and another zero could have counted. Its energy hasn't been tested against measurement."], "values": {"unscreened_plasma_energy_of_free_electrons_eV": 4.33, "least_unscreened_plasma_energy_over_polarisations_eV": 3.55, "polarisation_of_plasmon_and_onset": "along a", "lowest_plasmon_eV": 11.55, "interband_onset_eV": null, "reflectance_percent": {"450 nm": 55, "550 nm": 54, "633 nm": 55, "650 nm": 56}, "permittivity_at_633_nm": {"ε1": -1.4, "ε2": 17}, "dip_in_reflectance": {"wavelength_nm": 480, "reflectance_percent": 52}, "interband_ε2": {"0.5 eV": 89, "0.75 eV": 46, "1 eV": 35, "1.25 eV": 22, "1.5 eV": 22, "2 eV": 17, "3 eV": 15, "5 eV": 5.6}, "plasmonic_quality_−ε1/ε2_at_633_nm": 0.08, "colour_CIELAB": {"L*": 78, "a*": 2, "b*": 0, "C*": 2}, "sunlight_absorbed_by_an_opaque_piece_percent": 39, "daylight_through_a_10_nm_film_percent": 25, "width_of_hyperbolic_range_eV": 0.0, "absorption_of_a_small_sphere_in_water_um2_per_um3": {"400 to 700 nm": 15, "700 to 1350 nm": 5.4}, "mean_interband_ε2_from_800_to_2500_nm": 38}, "structure": {"cell": {"a": 4.594, "b": 4.767, "c": 11.188}, "sites": [["Ba", "2a", 0, 0, 0], ["Au", "2a", 0, 0, 0.373], ["Ga", "2a", 0, 0, 0.604], ["Ga", "2b", 0, 0.5, 0.7462], ["Sn", "2b", 0, 0.5, 0.2471]], "relaxed_in": "r²SCAN", "starting_structure": "a calculated one from the Alexandria database"}, "ground_state": {"method": "r²SCAN", "program": "dft", "energy_above_hull_meV_per_atom": 11, "magnetic_order": "none"}, "notes_on_the_results": {"notes": ["The free electrons' plasma energy is 4.33 eV (5.2 along a, 4.1 along b and 3.5 along c). The plasmon is given for light polarised along a, where the crystal conducts best. With the transitions between bands, the lowest plasmon lies at 11.55 eV, where that polarisation's ε₁ rises through zero and ε₂, with the free electrons' part, is 0.65.", "For light polarised along a, the ε₂ of the transitions between bands is already over 1 at 0.3 eV, the lowest energy that is looked at, so no onset is given. A clear window, in which it stays under 1 just above the plasmon, is looked for only where the plasmon lies under 5 eV.", "At 633 nm, by axis, ε is −7.1 + 16i along a, −4.4 + 16i along b and 7.4 + 20i along c. Depending on the polarisation, it reflects 61% along a, 56% along b and 49% along c, a contrast of 11 points by the unrounded values.", "The absorption of a small sphere of it in water has no strong, clear peak between 0.5 and 5 eV, but rises to 99 μm² per μm³ by 5 eV. The sphere's plasmon needs ε₁ near −3.5 and a small ε₂.", "From 0.94 eV to 2.78 eV, ε₁ is negative for one polarisation and positive for another. But to count as hyperbolic it has to be larger in size than ε₂ in both, and no such range is 0.05 eV wide. Within that stretch it comes nearest at 1.80 eV, where ε is −10 + 20i along a, −6.5 + 17i along b and 7.6 + 18i along c.", "The remaining notes are on the crystal's structure and ground state.", "The crystal lies 11 meV per atom above another structure of this formula, one built by analogy with a form of BaAuIn₂Sn, in space group I4mm."]}, "run_times": {"this_property": ["r²SCAN single point with independent-particle optics (5 atoms, 480 k-points, 240-point k-mesh for the optics, 75 bands, k·p interpolation between the k-points): 73 s on 4 vCPUs (AMD EPYC)."]}}